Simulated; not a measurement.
{"formula": "Mn5Si3", "space_group": "Cmmm", "property": "magnetic moments under pressure", "method": {"name": "r²SCAN, from cells of slightly less and more volume with the shape and atoms relaxed, at 0 K", "program": "dft", "known_error": "In our tests of r²SCAN on three strongly magnetic metals, the net moment's fall with pressure was within 12% of the measured one in two of them, but three times too small in YFe₂, and in 29 crystals whose d ln m/d ln V was 1 or more, another meta-GGA found no magnetic order in half, and typically differed by a factor of two in the rest."}, "notes": ["r²SCAN can give V, Cr or Mn moments that are too large, or that the real metal lacks, and may then make it far too soft. In one test, on ten metals in which a third or more of the atoms were of those elements and had at least 1 μB, three bulk moduli were 24 to 43% below the measured ones, and the rest within 18%.", "The remaining notes are on the crystal's structure and ground state.", "r²SCAN can give a metal moments that are too large, or that the real one lacks, and can choose the wrong order."], "caution": "The crystal's structure or ground state is in some doubt; see the notes after the results.", "values": {"log_moment_slope_with_log_volume": 1.97, "hydrostatic_bulk_modulus_GPa": 109}, "structure": {"cell": {"a": 6.989, "b": 7.513, "c": 3.664}, "sites": [["Mn", "2a", 0, 0, 0], ["Mn", "4e", 0.25, 0.25, 0], ["Mn", "4h", 0.2793, 0, 0.5], ["Si", "2b", 0.5, 0, 0], ["Si", "4j", 0, 0.2267, 0.5]], "relaxed_in": "r²SCAN", "starting_structure": "a calculated one from the Alexandria database"}, "ground_state": {"method": "r²SCAN", "program": "dft", "energy_above_hull_meV_per_atom": 121, "magnetic_order": "antiferromagnetic", "kind_of_order_is_decided_in_this_method": false}, "notes_on_the_results": {"notes": ["With 2% less and more volume (steps of 0.02 in ln V), and the shape and atoms relaxed, in the same magnetic order, the pressure changes by +2.51 and −1.87 GPa, which is a bulk modulus of 109 GPa. Each 1% of volume changes a by 0.27%, b by 0.45% and c by 0.28%.", "The integral of the spin density's size, which is 1.79 μB per atom, changes by −3.65% when squeezed and by +4.22% when stretched, so d ln m/d ln V is 1.97.", "The remaining notes are on the crystal's structure and ground state.", "The crystal lies 121 meV per atom above another structure of this formula, a measured one (COD 9016260) in space group P6_3/mcm.", "The magnetic order is undecided, since the lowest states are too close to rank with confidence.", "In its magnetic order, a distortion shifts atoms by up to 0.05 Å, which is averaged out in the structure that is given."]}, "run_times": {"this_property": ["r²SCAN relaxation in a fixed cell, 8 runs (16 atoms, 450 k-points, spin-polarised): from 46 s (2 steps) to 1.7 min (4 steps) on 16 vCPUs, summing to 10 min."]}}